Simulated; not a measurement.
{"formula": "TaMoN", "space_group": "P4/nmm", "property": "dilute substitutional solute", "of": {"solute": "O", "on_the_site_of": "N"}, "method": {"name": "r²SCAN supercell, relaxed in a fixed cell and corrected for its strain", "program": "dft", "known_error": "In pure non-magnetic metals, plain r²SCAN missed 22 measured heats of solution by 0.13 eV on average and up to 0.5, 32 changes of volume by 0.6 Å³ and up to 3.8, with transition metals' the worst, and 18 bindings with a vacancy by 0.07 eV and up to 0.2, and all three heats at saturation were 0.3 to 0.7 eV too high; no compound was checked."}, "notes": ["One atom of O took the place of one of N in a supercell of 60 atoms that repeats every 9.7 Å, and the atoms were relaxed in the fixed cell.", "The values leave out spin–orbit coupling."], "structure": {"origin_choice": 2, "cell": {"a": 3.077, "c": 7.813}, "sites": [["Ta", "2c", 0.25, 0.25, 0.1663], ["Mo", "2c", 0.25, 0.25, 0.597], ["N", "2c", 0.25, 0.25, 0.8768]], "relaxed_in": "r²SCAN", "starting_structure": "a measured one from the Crystallography Open Database"}, "values": {"replaces": "N", "heat_of_solution_from_its_element_eV": -2.99, "chemical_potential_of_the_replaced_atom_for_that_heat_from_its_element_eV": -2.13, "heat_of_solution_at_saturation_eV": 1.1, "change_of_volume_Å3_per_solute_atom": 0.8}, "ground_state": {"method": "r²SCAN", "program": "dft", "energy_above_hull_meV_per_atom": 19, "magnetic_order": "none"}, "notes_on_the_results": {"notes": ["Its heat of solution on N is −2.99 eV, counted from O₂ molecules, so dissolving it gives off heat. That is for the growth of the host that favours the solute most, with a chemical potential, counted from the element at 0 K, of −2.13 eV for N, in equilibrium with elemental Mo, solid TaN from the Materials Project and solid TaMo₁₅ (structure by analogy). At saturation the heat on N is 1.10 eV, with chemical potentials, counted from the elements at 0 K, of −4.09 eV for O and −2.13 eV for N, in equilibrium with elemental Mo, solid TaN from the Materials Project, solid TaMo₁₅ (structure by analogy) and solid Ta₂O₅ (structure by analogy). That heat depends on how stable solid TaMo₁₅ and solid Ta₂O₅ really are, for which only a predicted structure was used. The higher the heat at saturation, the less dissolves there. The other elements' sites weren't calculated, and may be cheaper.", "Relaxing moves the nearest atoms: 1 Mo by 0.01 Å inwards; 5 Ta by 0.07 Å outwards. The O ends 0.04 Å off the site, and as nearest neighbours has 1 Mo at 2.21 Å and 5 Ta at 2.28 Å. By the cell's stress and the host's bulk modulus, each atom of O would swell the crystal by 0.8 Å³, or 7% of a mean atom's volume. This state has no moments, and no run started with one on the solute.", "No site between the atoms was calculated. The cell was relaxed again after the O had been pushed 0.3 Å off its place, so that no symmetry could hold it. That gained no more than 0.02 eV. A lower form may still have been missed. Zero-point motion and the entropy of vibrations are left out."]}, "run_times": {"this_property": ["Choice of a supercell: 3 s on 16 vCPUs (AMD EPYC).", "r²SCAN single point (6 atoms, 2,000 k-points): 20 s on 4 vCPUs (Intel Xeon 6975P-C).", "r²SCAN single point, 2 runs (6 atoms, 2,000 k-points): 19 to 21 s each on 4 vCPUs (AMD EPYC).", "r²SCAN single point, 2 runs (60 atoms): 37 s (3×3×3 k-mesh, spin-polarised) and 87 s (200 k-points) on 16 vCPUs (AMD EPYC).", "r²SCAN relaxation in a fixed cell, 3 runs (60 atoms, 3×3×3 k-mesh): from 25 s (4 steps) to 84 s (5 steps) on 16 vCPUs (AMD EPYC), summing to 2.4 min.", "Together these used 75 vCPU-minutes.", "Its runs, timed or not, include those on the perfect crystal, but not any shared ones behind its elements' energies and its competing phases."]}}